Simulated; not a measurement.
{"formula": "PtAu2In4", "space_group": "P-1", "property": "electric field gradients and quadrupole couplings", "method": {"name": "r²SCAN", "program": "dft", "known_error": "These runs use's own PAW data, which differ from the ground state's."}, "notes": ["The gradients are for atoms at rest. Vzz is the tensor's principal value of largest size. A coupling is the size of eQVzz/h, for the isotope's tabulated quadrupole moment Q (Stone, IAEA, INDC(NDS)-0833, 2021). A site's number counts its element's sites in the structure's order.", "Spin–orbit coupling is left out, which can move the gradients at and beside Pt, Au and In. In our tests it moved some heavy elements' by next to nothing, and Bi's in Bi₂Se₃ by over half.", "At Pt, In1 and In2, a coarser mesh of k-points may change the gradient by up to a quarter, or by 0.04 × 10²¹ V/m² where it is small.", "We haven't compared a gradient at Pt with measurement, so the known error doesn't cover it."], "structure": {"cell": {"a": 3.974, "b": 6.594, "c": 7.144, "alpha": 117.57, "beta": 105.65, "gamma": 91.25}, "sites": [["Pt", "1a", 0, 0, 0], ["Au", "2i", 0.2419, 0.2254, 0.4873], ["In", "2i", 0.1084, 0.7354, 0.2083], ["In", "2i", 0.3777, 0.6984, 0.7676]], "relaxed_in": "r²SCAN", "starting_structure": "a calculated one from the Alexandria database"}, "values": {"sites": {"Pt": {"Vzz_1e21_V_per_m2": -15.9, "asymmetry": 0.55}, "Au": {"Vzz_1e21_V_per_m2": -27.1, "asymmetry": 0.05, "Vzz_axis": "towards a neighbouring Pt", "isotope": "197Au", "quadrupole_coupling_size_MHz": 359, "highest_NQR_line_MHz": 179}, "In1": {"Vzz_1e21_V_per_m2": 9.8, "asymmetry": 0.73, "isotope": "115In", "quadrupole_coupling_size_MHz": 183, "highest_NQR_line_MHz": 29.1}, "In2": {"Vzz_1e21_V_per_m2": 14.6, "asymmetry": 0.22, "isotope": "115In", "quadrupole_coupling_size_MHz": 272, "highest_NQR_line_MHz": 45.2}}}, "ground_state": {"method": "r²SCAN", "program": "dft", "energy_above_hull_meV_per_atom": 85, "magnetic_order": "none"}, "notes_on_the_results": {"notes": ["By Löwdin's projections in the DFT code, Au's d orbitals hold 9.64 electrons, and dxy + dx²−y² − (dxz + dyz)/2 − dz² is +0.03, with z along the axis of Vzz. These counts move charge from anions to cations, so they compare only between sites with like neighbours, and to about 0.03 electron. A positive imbalance makes Vzz more positive, but uneven p orbitals, which aren't counted, often outweigh it.", "The gradient at Pt is what is left of large parts that cancel.", "The gradient at Au is less sure than the known error says. Those of linear gold(I) were 11 to 38% too small, and those of square-planar gold(III) up to 1.9 mm/s off, most of all where the measured one is near zero."]}, "run_times": {"this_property": ["r²SCAN single point with electric field gradients (7 atoms, 2,856 k-points): 60 s on 16 vCPUs (Intel Xeon).", "r²SCAN single point with electric field gradients on a coarser k-mesh as a check (7 atoms, 1,296 k-points): 19 s on 16 vCPUs (Intel Xeon).", "r²SCAN single point (7 atoms, 588 k-points): 20 s on 16 vCPUs (AMD EPYC).", "Together these used 26 vCPU-minutes."]}}